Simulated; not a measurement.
{"formula": "CsHgAsSe3", "space_group": "P2_1/c", "property": "band gap under pressure", "method": {"name": "r²SCAN+rVV10, from cells of slightly less and more volume with the shape and atoms relaxed, at 0 K", "program": "dft", "known_error": "In our tests of r²SCAN on nine mostly stiff crystals without moments, the gap's dE/d ln V was on average 1.0 eV from the measured one and its dE/dP 7 meV per GPa, though a soft crystal's error per GPa can be many times that."}, "notes": ["The slopes leave out spin–orbit coupling, which can change them.", "The remaining notes are on the crystal's structure and ground state.", "The gap in r²SCAN+rVV10 is typically 20 to 30% too narrow, by our tests."], "caution": "Some of these results are doubtful; see the notes after them.", "values": {"gap_slope_with_pressure_meV_per_GPa": -131, "gap_slope_with_log_volume_eV": 2.1, "least_direct_gap_slope_with_log_volume_eV": 0.14, "hydrostatic_bulk_modulus_GPa": 16.0}, "structure": {"cell": {"a": 6.973, "b": 14.833, "c": 9.607, "beta": 129.58}, "sites": [["Cs", "4e", 0.051, 0.1893, 0.2037], ["Hg", "4e", 0.3532, 0.0398, 0.7507], ["As", "4e", 0.2413, 0.5492, 0.8503], ["Se", "4e", 0.1842, 0.0778, 0.9188], ["Se", "4e", 0.2613, 0.6147, 0.0874], ["Se", "4e", 0.4348, 0.6636, 0.8035]], "relaxed_in": "r²SCAN+rVV10", "starting_structure": "a measured one from the Crystallography Open Database"}, "ground_state": {"method": "r²SCAN+rVV10", "program": "dft", "energy_above_hull_meV_per_atom": 0, "band_gap_eV": 1.77, "band_gap_with_spin_orbit_eV": 1.74, "magnetic_order": "none"}, "notes_on_the_results": {"notes": ["With 2% less and more volume (steps of 0.02 in ln V), and the shape and atoms relaxed, the pressure changes by +0.34 and −0.30 GPa, which is a bulk modulus of 16.0 GPa. Each 1% of volume changes a by 0.21%, b by 0.43% and c by 0.38%, and the angles too.", "The r²SCAN+rVV10 gap changes by −40 meV when squeezed and by +44 meV when stretched, so dE/d ln V is 2.10 eV and dE/dP is −131.4 meV per GPa.", "The least direct gap changes by −2 meV when squeezed and by +4 meV when stretched, so its dE/d ln V is 0.14 eV and its dE/dP is −9.0 meV per GPa.", "A slope of under 1 eV in the volume is within the method's error, so even its sign is unsure."]}, "run_times": {"this_property": ["r²SCAN+rVV10 relaxation in a fixed cell, 9 runs (24 atoms, 60 k-points): from 69 s (4 steps) to 3.8 min (7 steps) on 16 vCPUs (Intel Xeon), summing to 19 min.", "r²SCAN+rVV10 single point with band energies, 3 runs (24 atoms, 12 k-points, bands at 47 k-points): 26 to 48 s each on 16 vCPUs (Intel Xeon), summing to 1.8 min.", "Together these used 5.6 vCPU-hours."]}}